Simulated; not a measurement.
{"formula": "Ba3Pu2MoO9", "space_group": "Pc", "property": "magnetic ground state among collinear orders", "method": {"name": "r²SCAN+U (U = 1 eV on Pu and 2.7 eV on Mo)", "program": "dft", "known_error": "Our tests don't give its error for the magnetic order of a compound of Np or Pu, and it can choose the wrong order, or give one to a crystal that really has none."}, "notes": ["The moments are spins alone, and a site's is that within a sphere whose radius is about 0.4 of its atom's shortest bond. That holds only a third to three quarters of a 4d or 5d ion's spin.", "A label such as Pu1 counts that element's sites, in the structure's order.", "The values with spin–orbit coupling rest on a further run, with no atom moved and the spins started along c. All the others leave it out. A small change in an actinide's spin doesn't show that the coupling matters little.", "The moments on plutonium are the spins alone, without the orbital moment, which opposes the spin and is usually as large or larger. The real moments on plutonium, and their order, may be quite different, or they may vanish.", "The gap in r²SCAN+U may be too narrow, but a U on Mo or W can also open a gap in a crystal that is really a metal.", "With a U, an order of the d orbitals can distort a crystal far more than it really does."], "caution": "Some of these results are doubtful; see the notes after them.", "structure": {"cell": {"a": 7.465, "b": 6.025, "c": 10.583, "beta": 91.15}, "sites": [["Ba", "2a", 0, 0.2454, 0], ["Ba", "2a", 0.3176, 0.2522, 0.6634], ["Ba", "2a", 0.6621, 0.2536, 0.3297], ["Pu", "2a", 0.4846, 0.2504, 0.9975], ["Pu", "2a", 0.8346, 0.2492, 0.6644], ["Mo", "2a", 0.1594, 0.2506, 0.3308], ["O", "2a", 0.0001, 0.2506, 0.4949], ["O", "2a", 0.0239, 0.0163, 0.763], ["O", "2a", 0.2926, 0.4803, 0.8969], ["O", "2a", 0.3182, 0.2492, 0.1664], ["O", "2a", 0.3355, 0.0446, 0.4185], ["O", "2a", 0.6304, 0.458, 0.5701], ["O", "2a", 0.6613, 0.2552, 0.8323], ["O", "2a", 0.6906, 0.0468, 0.0945], ["O", "2a", 0.9804, 0.4531, 0.2416]], "relaxed_in": "r²SCAN+U (U = 1 eV on Pu and 2.7 eV on Mo)", "starting_structure": "a calculated one from the Alexandria database"}, "values": {"magnetic_order": "ferrimagnetic", "kind_of_order_is_decided_in_this_method": false, "net_moment_μB_per_formula_unit": 6.0, "magnetisation_T": 0.29, "site_moments_μB": {"Pu1": 3.51, "Pu2": 3.51, "Mo": -1.09, "O6": -0.03, "O7": -0.04, "O4": -0.05, "O1": -0.05}, "with_spin_orbit": {"sizes_of_spin_moments_μB": {"Pu": 3.34, "Mo": 1.08}, "net_spin_moment_μB_per_formula_unit": 5.7}, "without_it_on_the_same_k_points": {"sizes_of_spin_moments_μB": {"Pu": 3.51, "Mo": 1.09}, "net_spin_moment_μB_per_formula_unit": 6.0}, "list_of_orders_from_another_structure_or_filling": [{"order": "spins opposed in all of the Mo–Pu pairs at 4.23 Å, none at 4.32 Å and all of the Pu–Pu pairs at 4.34 Å", "energy_meV_per_magnetic_atom": -8.3}, {"order": "the ground state's order (spins opposed in all of the Mo–Pu pairs at 4.23 Å, all at 4.32 Å and none of the Pu–Pu pairs at 4.34 Å)", "energy_meV_per_magnetic_atom": -7.3}, {"order": "spins opposed in half of the Mo–Pu pairs at 4.23 Å, half at 4.32 Å and none of the Pu–Pu pairs at 4.34 Å", "energy_meV_per_magnetic_atom": -3.7}, {"order": "spins opposed in all of the Mo–Pu pairs at 4.23 Å, all at 4.32 Å and all of the Pu–Pu pairs at 4.34 Å", "energy_meV_per_magnetic_atom": -0.7}, {"order": "parallel spins", "energy_meV_per_magnetic_atom": 0}]}, "ground_state": {"method": "r²SCAN+U", "program": "dft", "energy_above_hull_meV_per_atom": 26}, "notes_on_the_results": {"notes": ["By their coarse meshes of k-points, the list's energies can be several meV off.", "The runs in the list of orders had another structure, spin state or filling of the orbitals than the ground state, so their energies don't measure the coupling of its spins.", "The crystal's structure is within 0.1 Å of space group P2_1/c.", "The crystal's relaxation began in space group P-3m1 with 15 atoms in the primitive cell, and didn't keep that symmetry.", "The magnetic order is undecided, since the lowest states are too close to rank with confidence. One of them has opposed spins and no net moment, and the values are for another. Spins are opposed in all of the Mo–Pu2 pairs at 4.23 Å and in all of the Mo–Pu1 pairs at 4.23 Å. The pairs that O bridges at over 140° are Mo–O–Pu at 4.23 Å (164 to 166°) and 4.32 Å (179 to 180°), all opposed; and Pu–O–Pu at 4.34 Å (160 to 162°) and 4.43 Å (178°), all parallel.", "This is the lowest state found from 40 collinear starts. The list's distances and energies, per Pu or Mo atom, are from rougher runs with fewer k-points, on one structure from earlier in the search, far from the final one. With the two compared states relaxed and with the full k-points, this state lies 5.5 meV per Pu or Mo atom below parallel spins. The order that is lowest in the list ends 0.4 meV per Pu or Mo atom above this one. The gap depends on the order: in r²SCAN+U and on the same k-points, another state, with opposed spins and no net moment, has a gap that is 0.14 eV wider. The list leaves out further states, from +3.3 up.", "Parallel spins gain 22 meV per Pu or Mo atom by a distortion that changes the crystal's symmetry, to which an opposed order led, and the comparison allows for that. Much of that gain may come from another filling of the f orbitals, and not from the atoms' moves.", "The electrons with a U may settle in several states, and this is the lowest that a search found in this cell. The orbitals with a U have less symmetry than the starting structure, and the atoms were free to follow. A run that starts from free atoms' orbitals, with high parallel spins, ends instead in a metal. That lies 4 meV per atom above the lowest state that a search of the orbitals finds, with both on a starting guess that a learned potential had relaxed and DFT hadn't."]}}